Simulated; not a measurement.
{"formula": "La2MgPd2", "space_group": "P4/mbm", "property": "surface energy and work function", "of": {"face": "(1 1 0)", "termination": "half a plane of Mg, with La at 0.87 Å beneath it as cut"}, "method": {"name": "r²SCAN on a slab", "program": "dft", "known_error": "In our r²SCAN tests, work functions were 0.2 eV too low on average and up to 0.7 (37 faces of 16 crystals), and five elements' mean surface energies within 21% of measurement; compounds' are untested."}, "notes": ["The surface stress is rough: in our test on one face of a metal, it went from 0.8 to 1.9 N/m with the mesh and the thickness.", "The cut leaves half of one plane on each side, and a face that ends in a whole plane can have very different values.", "The cut breaks 17.8 La–Mg (3.55 Å), 8.9 La–Pd (2.98 Å) and 8.9 Mg–Pd (3.09 Å) bonds per nm², for the two new faces together.", "The slab is bare and stoichiometric. A learned potential (PET-OMat) chose its cut and starting positions, from which r²SCAN relaxed it. A reconstruction may have been missed, and no other thickness was tried."], "values": {"surface_energy_J_per_m2": 1.08, "work_function_eV": 3.11, "tensile_surface_stress_averaged_over_directions_N_per_m": 0.7, "outer_atoms_move_out_from_slab_middle_A": {"Mg": -0.21}}, "structure": {"cell": {"a": 7.88, "c": 4.035}, "sites": [["La", "4g", 0.172, 0.672, 0], ["Mg", "2b", 0, 0, 0.5], ["Pd", "4h", 0.3692, 0.8692, 0.5]], "relaxed_in": "r²SCAN", "starting_structure": "a calculated one from the Open Quantum Materials Database", "slab": {"atoms": 30, "thickness_A": 16.7, "surface_cell": {"a": 4.03, "b": 11.14, "gamma": 90.0}}}, "ground_state": {"method": "r²SCAN", "program": "dft", "energy_above_hull_meV_per_atom": 0, "magnetic_order": "none"}, "notes_on_the_results": {"notes": ["Another cut of this face gives 1.07 J/m², as the mean of its two sides."]}, "run_times": {"this_property": ["The learned potential PET-OMat, first guess at the structure, which DFT may not use (10 atoms): 7 s on 4 vCPUs (Intel Xeon).", "The learned potential PET-OMat, screening and relaxations of candidate slabs, 3 runs (at most 112 atoms): from 40 s (1 face) to 3.1 min (11 faces) on 16 vCPUs (AMD EPYC), summing to 4.6 min.", "r²SCAN relaxation in a fixed cell, 5 runs (cell with vacuum): from 28 s (20 atoms, 45 k-points, 5 steps) to 89 s (40 atoms, 27 k-points, 5 steps) on 16 vCPUs, summing to 5.2 min.", "r²SCAN single point, 9 runs: from 30 s (10 atoms, 840 k-points) to 72 s (40 atoms, 35 k-points, cell with vacuum) on 16 vCPUs, summing to 7.3 min.", "Together these used 4.6 vCPU-hours.", "These runs were for 5 cuts of its faces together."]}}